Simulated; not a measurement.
{"formula": "NH4W(N2H5)S4", "space_group": "Pnma", "property": "orbital make-up of the electronic states", "method": {"name": "r²SCAN+rVV10, with Löwdin's projections of the states", "program": "our DFT code", "known_error": "In our tests on 61 crystals, our DFT code and VASP agreed within 0.05 eV on a centre and 1 point on a share nine times in ten, but another choice of orbitals often changes a share by 10 to 60% of itself, and typically moves a centre by 0.1 eV, or by 0.3 for an early metal's d and 0.7 for a metal's p."}, "notes": ["Our DFT code projects the states on free atoms' orbitals, made orthogonal by Löwdin's method, and our own script averages over energy, so counts and shares are approximate.", "A shell's centre is the mean energy of the middle 80% of its filled states, over all its element's atoms, and its marks are the means around their 10% and 90% points. Its count includes its share of the bonds, so a formally empty shell has one too.", "Energies are from the valence-band top, and states are counted down to −12 eV. A shell may have gaps between its marks, so its centre is a mean and needn't be a level. Weight in a distant band can pull a mark far out, and the centre too.", "The shares of the highest filled and the lowest empty state are means over any states that are degenerate with them. Those within 0.3 eV can differ, since a flatter band nearby can outweigh that state.", "The rest of the states lies in shells that aren't named, such as most elements' outer s, or in no orbital, as between the atoms. Most metals' empty p shells aren't projected on, so their neighbours' counts and shares take in part of that weight.", "These states are calculated without spin–orbit coupling, which would split W 5d.", "The remaining notes are on the crystal's structure and ground state.", "In a crystal of molecules, the gap in r²SCAN+rVV10 was typically 35 to 45% narrower than by G₀W₀ in our tests."], "caution": "Some of these results are doubtful; see the notes after them.", "values": {"filled_shells": {"W 5d": {"electrons_per_atom": 4.6, "centre_eV": -3.15, "lower_mark_eV": -8.2, "upper_mark_eV": -2.5}, "N 2p": {"electrons_per_atom": 3.9, "centre_eV": -8.18, "lower_mark_eV": -9.9, "upper_mark_eV": -3.1}, "H 1s": {"electrons_per_atom": 0.5, "centre_eV": -8.55, "lower_mark_eV": -10.1, "upper_mark_eV": -5.5}, "S 3p": {"electrons_per_atom": 4.6, "centre_eV": -1.93, "lower_mark_eV": -3.4, "upper_mark_eV": -0.5}}, "shares_within_0.3_eV_of_the_valence_band_top_percent": {"S 3p": 97, "N 2p": 1, "W 5d": 1, "the rest": 1}, "shares_within_0.3_eV_of_the_conduction_band_bottom_percent": {"W 5d": 54, "S 3p": 35, "H 1s": 4, "N 2p": 1, "the rest": 7}, "shares_of_the_highest_filled_state_percent": {"S 3p": 98, "N 2p": 1, "the rest": 1}, "shares_of_the_lowest_empty_state_percent": {"W 5d": 56, "S 3p": 30, "H 1s": 5, "N 2p": 1, "the rest": 8}}, "structure": {"cell": {"a": 10.415, "b": 6.991, "c": 11.639}, "sites": [["W", "4c", 0.2208, 0.25, 0.0787], ["N", "4c", 0.0635, 0.25, 0.6283], ["N", "4c", 0.2118, 0.25, 0.4103], ["N", "4c", 0.3497, 0.25, 0.4126], ["H", "4c", -0.0331, 0.25, 0.6095], ["H", "4c", 0.1178, 0.25, 0.5528], ["H", "4c", 0.3905, 0.25, 0.3309], ["H", "8d", 0.0849, 0.13, 0.6749], ["H", "8d", 0.1203, 0.6318, 0.9587], ["H", "8d", 0.1856, 0.1329, 0.3632], ["S", "4c", 0.2232, 0.25, 0.8899], ["S", "4c", 0.4206, 0.25, 0.1423], ["S", "8d", 0.1207, 0.5021, 0.1439]], "relaxed_in": "r²SCAN+rVV10", "starting_structure": "a measured one from the Crystallography Open Database"}, "ground_state": {"method": "r²SCAN+rVV10", "program": "our DFT code", "energy_above_hull_meV_per_atom": 69, "magnetic_order": "none"}, "notes_on_the_results": {"notes": ["What a shell has below the lowest energy that is counted, as in the 2s bands of N, O and F, is left out, so its count can be short. That limit may run through a band here, so the marks and centres of H 1s may depend on it."]}, "run_times": {"this_property": ["Our DFT code, r²SCAN+rVV10 single point with density of states (68 atoms, 36 k-points, 240-point k-mesh for the density of states): 2.0 min on 16 vCPUs (Intel Xeon)."]}}